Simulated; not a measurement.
{"formula": "Na3Li3CrBr8", "space_group": "C2/m", "property": "Bader charges", "method": {"name": "r²SCAN+U+rVV10 (U = 1 eV on Cr), with Bader's analysis of the density", "program": "our DFT code", "known_error": "In our tests on over 100 crystals, our DFT code's and VASP's mean charges of an element differed by 0.01 e in the median, and by about 0.3 e at most, in perchlorates, where our DFT code's match a calculation with all the electrons."}, "notes": ["Sites are numbered by element in the order of the structure's list, and are given only where an element's atoms differ by 0.05 e or more.", "A Bader charge is not an oxidation state: in a salt it's usually smaller, and in an alloy it also counts how the atoms share the space.", "Our own script averages the atoms' charges, and gives any maximum of the density on a bond between two like atoms of a non-metal or metalloid to those atoms.", "The remaining notes are on the crystal's structure and ground state.", "In our tests on five chlorides and bromides, the gap in r²SCAN with a U was up to 1.5 eV too narrow.", "r²SCAN+U+rVV10 can choose the wrong magnetic order, or give one to a crystal that really has none.", "With a U, an order of the d orbitals can distort a crystal far more than it really does."], "structure": {"cell": {"a": 13.836, "b": 7.802, "c": 8.058, "beta": 124.25}, "sites": [["Na", "2a", 0, 0, 0], ["Na", "4e", 0.25, 0.25, 0], ["Li", "2d", 0, 0.5, 0.5], ["Li", "4f", 0.25, 0.25, 0.5], ["Cr", "2c", 0, 0, 0.5], ["Br", "4i", 0.2556, 0, 0.2691], ["Br", "4i", 0.2559, 0, 0.7401], ["Br", "8j", 0.0053, 0.2383, 0.2812]], "relaxed_in": "r²SCAN+U+rVV10 (U = 1 eV on Cr)", "starting_structure": "a calculated one from the Alexandria database"}, "values": {"mean_charges_e": {"Na": 0.87, "Li": 0.91, "Cr": 1.28, "Br": -0.83}, "charges_of_unlike_sites_e": {"Br1": -0.89, "Br2": -0.85, "Br3": -0.79}, "mean_basin_volumes_Å3": {"Na": 9.2, "Li": 3.9, "Cr": 12.6, "Br": 38.2}}, "ground_state": {"method": "r²SCAN+U+rVV10", "program": "our DFT code", "energy_above_hull_meV_per_atom": 14, "magnetic_order": "ferromagnetic"}, "notes_on_the_results": {"notes": ["The remaining notes are on the crystal's structure and ground state.", "The crystal's relaxation began in space group R-3m with 15 atoms in the primitive cell, and didn't keep that symmetry."]}, "run_times": {"this_property": ["Our DFT code, r²SCAN+U+rVV10 single point with Bader charges (15 atoms, 200 k-points, spin-polarised): 42 s on 16 vCPUs (Intel Xeon)."]}}